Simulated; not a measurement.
{"formula": "Hf6NiSi2", "space_group": "P-62m", "property": "electric field gradients and quadrupole couplings", "method": {"name": "r²SCAN", "program": "our DFT code", "known_error": "In our tests on 74 crystals, 83 quadrupole couplings of various elements lay typically 10% from the measured ones, and within 25% four times in five, though small ones can be far off."}, "notes": ["The gradients are for atoms at rest. Vzz is the tensor's principal value of largest size. A coupling is the size of eQVzz/h, for the isotope's tabulated quadrupole moment Q (Stone, IAEA, INDC(NDS)-0833, 2021). A site's number counts its element's sites in the structure's order.", "Spin–orbit coupling is left out, which can move the gradients at and beside Hf. In our tests it moved some heavy elements' by next to nothing, and Bi's in Bi₂Se₃ by over half.", "The gradient at Ni is less sure than the known error says. In our repeats of gradients over 0.3 × 10²¹ V/m² that passed our other checks, our DFT code's and VASP's sizes differed by over a quarter at 17 of 48 sites of Ni and 12 of 44 of Ir, against 4% of all others."], "caution": "Some of these results are doubtful; see the notes after them.", "structure": {"cell": {"a": 7.456, "c": 3.464}, "sites": [["Hf", "3f", 0.4083, 0, 0], ["Hf", "3g", 0.7471, 0, 0.5], ["Ni", "1a", 0, 0, 0], ["Si", "2d", "1/3", "2/3", 0.5]], "relaxed_in": "r²SCAN", "starting_structure": "a calculated one from the Alexandria database"}, "values": {"sites": {"Hf1": {"Vzz_1e21_V_per_m2": 10.6, "asymmetry": 0.19, "Vzz_axis": "at right angles to c", "isotope": "177Hf", "quadrupole_coupling_size_MHz": 862, "highest_NQR_line_MHz": 184}, "Hf2": {"Vzz_1e21_V_per_m2": -5.83, "asymmetry": 0.28, "Vzz_axis": "along c", "isotope": "177Hf", "quadrupole_coupling_size_MHz": 475, "highest_NQR_line_MHz": 101}, "Ni": {"Vzz_1e21_V_per_m2": 9.44, "asymmetry": 0.0, "isotope": "61Ni", "quadrupole_coupling_size_MHz": 37.0, "highest_NQR_line_MHz": 18.5}, "Si": {"Vzz_1e21_V_per_m2": 2.23, "asymmetry": 0.0}}}, "ground_state": {"method": "r²SCAN", "program": "our DFT code", "energy_above_hull_meV_per_atom": 68, "magnetic_order": "none"}, "notes_on_the_results": {"notes": ["At Ni and Si, a coarser mesh of k-points may change the gradient by up to a quarter, or by 0.04 × 10²¹ V/m² where it is small."]}, "run_times": {"this_property": ["Our DFT code, r²SCAN single point with electric field gradients (9 atoms, 2,904 k-points): 45 s on 16 vCPUs (Intel Xeon).", "Our DFT code, r²SCAN single point with electric field gradients (9 atoms, 1,458 k-points): 2.1 min on 4 vCPUs (Intel Xeon).", "Together these used 21 vCPU-minutes."]}}